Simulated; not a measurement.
{"formula": "Y2Zn16Ga", "space_group": "R3m", "property": "Bader charges", "method": {"name": "r²SCAN, with Bader's analysis of the density", "program": "our DFT code", "known_error": "In our tests on over 100 crystals, our DFT code's and VASP's mean charges of an element differed by 0.01 e in the median, and by about 0.3 e at most, in perchlorates, where our DFT code's match a calculation with all the electrons."}, "notes": ["Sites are numbered by element in the order of the structure's list, and are given only where an element's atoms differ by 0.05 e or more.", "A Bader charge is not an oxidation state: in a salt it's usually smaller, and in an alloy it also counts how the atoms share the space.", "Our own script averages the atoms' charges, and gives any maximum of the density on a bond between two like atoms of a non-metal or metalloid to those atoms.", "Electrons between the atoms, as in an electride, count as an atom's unless the density has a maximum there."], "values": {"mean_charges_e": {"Y": 1.62, "Zn": -0.18, "Ga": -0.3}, "charges_of_unlike_sites_e": {"Zn1": -0.11, "Zn2": -0.22, "Zn3": -0.13, "Zn4": -0.21, "Zn5": -0.19}, "mean_basin_volumes_Å3": {"Y": 16.4, "Zn": 15.3, "Ga": 17.7}}, "structure": {"cell": {"a": 8.892, "c": 12.928}, "sites": [["Y", "3a", 0, 0, 0], ["Y", "3a", 0, 0, 0.3315], ["Zn", "3a", 0, 0, 0.5686], ["Zn", "9b", 0.1626, 0.8374, 0.1535], ["Zn", "9b", 0.1641, 0.8359, 0.4988], ["Zn", "9b", 0.1725, 0.8275, 0.8448], ["Zn", "18c", 0, 0.2996, 0.6654], ["Ga", "3a", 0, 0, 0.7658]], "relaxed_in": "r²SCAN", "starting_structure": "a calculated one from the Alexandria database"}, "ground_state": {"method": "r²SCAN", "program": "our DFT code", "energy_above_hull_meV_per_atom": 4, "magnetic_order": "none"}, "run_times": {"this_property": ["Our DFT code, r²SCAN single point with Bader charges (19 atoms, 400 k-points): 35 s on 16 vCPUs (AMD EPYC)."]}}